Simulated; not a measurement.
{"formula": "K3Cr2HfSe6", "space_group": "C2/m", "property": "magnetic ground state among collinear orders", "method": {"name": "r²SCAN+rVV10", "program": "dft", "known_error": "On metals of V to Ni other than oxides and halides in our tests, it told rightly whether a magnet has a net moment or is an antiferromagnet in 82 of 96, made strong magnets' net moments 14% too large on average, and gave moments to 13 of 22 that have no magnetic order. Its competing phases and elements may have used any of our builds. Put on one zero, their energies agreed within 0.13 meV per atom in nine of ten, but about one magnetic run in fifty ended in another state."}, "notes": ["The moments are spins alone, and a site's is that within a sphere whose radius is about 0.4 of its atom's shortest bond.", "A label such as Se1 counts that element's sites, in the structure's order.", "The values with spin–orbit coupling rest on a further run, with no atom moved and the spins started along c. All the others leave it out.", "The polarisation is averaged over about 0.1 eV.", "Without a U, r²SCAN+rVV10 can turn an insulating sulfide or selenide with moments into a metal, as r²SCAN did GaV₄S₈ in our tests, though most such metals had no gap in HSE06 either.", "r²SCAN+rVV10 can give a metal moments that are too large, or that the real one lacks, and can choose the wrong order.", "r²SCAN puts the magnetic metals Cr, Fe and Co too low in energy beside many of their compounds, so this crystal's energy above the hull may be too high."], "caution": "Some of these results are doubtful; see the notes after them.", "values": {"magnetic_order": "ferromagnetic", "kind_of_order_is_decided_in_this_method": false, "net_moment_μB_per_formula_unit": 7.0, "magnetisation_T": 0.28, "site_moments_μB": {"Cr": 3.32, "Hf": 0.06, "Se1": -0.06, "Se2": -0.06}, "spin_polarisation_at_fermi_level_percent": 100, "whole_band_gap_of_the_insulating_spin_eV": 1.94, "with_spin_orbit": {"sizes_of_spin_moments_μB": {"Cr": 3.32}, "net_spin_moment_μB_per_formula_unit": 7.0}, "without_it_on_the_same_k_points": {"sizes_of_spin_moments_μB": {"Cr": 3.32}, "net_spin_moment_μB_per_formula_unit": 7.0}, "list_of_orders": [{"order": "parallel spins", "energy_meV_per_magnetic_atom": 0}, {"order": "spins opposed in none of the Cr–Cr pairs at 3.85 Å, none at 3.91 Å and all at 7.78 Å", "energy_meV_per_magnetic_atom": 3.0}, {"order": "spins opposed in all of the Cr–Cr pairs at 3.85 Å, half at 3.91 Å and half at 7.78 Å", "energy_meV_per_magnetic_atom": 15.8}, {"order": "spins opposed in none of the Cr–Cr pairs at 3.85 Å, all at 3.91 Å and all at 7.78 Å", "energy_meV_per_magnetic_atom": 25}]}, "structure": {"cell": {"a": 6.792, "b": 11.584, "c": 7.812, "beta": 107.26}, "sites": [["K", "2a", 0, 0, 0], ["K", "4g", 0, 0.3345, 0], ["Cr", "4h", 0, 0.1663, 0.5], ["Hf", "2d", 0, 0.5, 0.5], ["Se", "4i", 0.2239, 0, 0.6883], ["Se", "8j", 0.2277, 0.3301, 0.6917]], "relaxed_in": "r²SCAN+rVV10", "starting_structure": "a calculated one from the Alexandria database"}, "ground_state": {"method": "r²SCAN+rVV10", "program": "dft", "energy_above_hull_meV_per_atom": 28}, "notes_on_the_results": {"notes": ["By their coarse meshes of k-points, the list's energies can be several meV off.", "The magnetic order is undecided, since the lowest states are too close to rank with confidence. One of them has opposed spins and no net moment, and the values are for another.", "This is the lowest state found from 11 collinear starts. The list's distances and energies, per Cr, are from rougher runs with fewer k-points, on the structure relaxed from parallel spins. With the full k-points, and relaxed only where that promised a gain, the best other state lies 2.7 meV per Cr higher. The list leaves out further states, from +27 up.", "The ground state's Fermi level lies about 0.3 eV above a gap of about 1.2 eV, with 1 electron between them for every 12 atoms. It is a half-metal, with its gap in the minority spin."]}}